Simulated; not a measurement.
{"formula": "Ag2Ni2AsO6", "space_group": "C2/m", "property": "magnetic ground state among collinear orders", "method": {"name": "r²SCAN", "program": "dft", "known_error": "On oxides and halides that come out as metals without a U in our tests, it told rightly whether a magnet has a net moment or is an antiferromagnet in 25 of 44, and gave moments to 32 of 38 that have no magnetic order. Its competing phases and elements may have used any of our builds. Put on one zero, their energies agreed within 0.13 meV per atom in nine of ten, but about one magnetic run in fifty ended in another state."}, "notes": ["The moments are spins alone, and a site's is that within a sphere whose radius is about 0.4 of its atom's shortest bond.", "A label such as O1 counts that element's sites, in the structure's order.", "The polarisation is averaged over about 0.1 eV.", "Without a U, r²SCAN can turn an insulating oxide or halide with moments into a metal.", "r²SCAN can give a metal moments that are too large, or that the real one lacks, and can choose the wrong order."], "caution": "Some of these results are doubtful; see the notes after them.", "values": {"magnetic_order": "ferromagnetic", "kind_of_order_is_decided_in_this_method": false, "net_moment_μB_per_formula_unit": 3.0, "magnetisation_T": 0.26, "site_moments_μB": {"Ni": 1.34, "O1": 0.06, "O2": 0.04}, "spin_polarisation_at_fermi_level_percent": 100, "whole_band_gap_of_the_insulating_spin_eV": 1.88, "list_of_orders": [{"order": "spins opposed in none of the Ni–Ni pairs at 2.88 Å, all at 2.92 Å and all at 6.19 Å", "energy_meV_per_magnetic_atom": -0.6}, {"order": "spins opposed in none of the Ni–Ni pairs at 2.88 Å, all at 2.92 Å and none at 6.19 Å", "energy_meV_per_magnetic_atom": 0.0}, {"order": "parallel spins", "energy_meV_per_magnetic_atom": 0}, {"order": "spins opposed in none of the Ni–Ni pairs at 2.88 Å, none at 2.92 Å and all at 6.19 Å", "energy_meV_per_magnetic_atom": 4.7}, {"order": "spins opposed in all of the Ni–Ni pairs at 2.88 Å, all at 2.92 Å and none at 6.19 Å", "energy_meV_per_magnetic_atom": 49}]}, "structure": {"cell": {"a": 4.974, "b": 8.836, "c": 6.19, "beta": 98.28}, "sites": [["Ag", "4g", 0, 0.1605, 0], ["Ni", "4h", 0, 0.3369, 0.5], ["As", "2c", 0, 0, 0.5], ["O", "4i", 0.331, 0, 0.6622], ["O", "8j", 0.1309, 0.156, 0.3375]], "relaxed_in": "r²SCAN", "starting_structure": "a calculated one from the Alexandria database"}, "ground_state": {"method": "r²SCAN", "program": "dft", "energy_above_hull_meV_per_atom": 35}, "notes_on_the_results": {"notes": ["By their coarse meshes of k-points, the list's energies can be several meV off.", "The magnetic order is undecided, since the lowest states are too close to rank with confidence. One of them has opposed spins and no net moment, and the values are for another.", "No state is clearly lower than this one, of those found from 14 collinear starts. The list's distances and energies, per Ni, are from rougher runs with fewer k-points, on the structure relaxed from parallel spins. With the two compared states relaxed and with the full k-points, the best other state lies 0.4 meV per Ni lower. That is so slight that parallel spins are shown by convention. The list leaves out further states, from +55 up.", "The ground state's Fermi level lies about 0.3 eV below a gap of about 1.1 eV, with 1 hole between them for every 11 atoms. It is a half-metal, with its gap in the minority spin."]}}